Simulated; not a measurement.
{"formula": "PbSeCl", "space_group": "C2/m", "property": "effective masses", "method": {"name": "r²SCAN+rVV10 without spin–orbit coupling or phonons, as the bare bands' conductivity masses, averaged over each edge's carriers at 300 K", "program": "The DFT code and BoltzTraP2 26.3.1", "known_error": "Without spin–orbit coupling, masses in compounds of Tl, Pb, Bi, Po or At can be far off, and in our tests on two lead chalcogenides were about four times the measured ones or more."}, "notes": ["A carrier's mass is the harmonic mean over directions.", "The distance to the next band is the least at one k-point, among the states within 0.1 eV of the edge.", "Spin–orbit coupling on its heavy atoms can change the masses markedly.", "Coordinates of k are in the reciprocal axes of the conventional cell.", "The remaining notes are on the crystal's structure and ground state.", "Without spin–orbit coupling, the gap in r²SCAN+rVV10 of a compound of Pb, Bi or Po can be far wider than the real one, as it is in PbTe and Bi₂Te₃.", "With spin–orbit coupling a gap in r²SCAN+rVV10 is usually too narrow, so it needn't be nearer the real one than the gap without."], "caution": "Some of these results are doubtful; see the notes after them.", "values": {"electron_mass_mₑ": 0.81, "electron_masses_by_direction_mₑ": {"at 13° from a": 0.37, "at 13° from the normal to the ab plane": 1.7, "along b": 2.8}, "electron_density_of_states_mass_mₑ": 2.2, "effective_density_of_conduction_states_at_300_K_per_cm3": 8.3e+19, "conduction_bottom_at": "near k = (0.95, 0, 0.36)", "distance_to_the_next_conduction_band_eV": 0.51, "hole_mass_mₑ": 0.67, "hole_masses_by_direction_mₑ": {"normal to the bc plane": 0.39, "along c": 0.99, "along b": 1.1}, "hole_density_of_states_mass_mₑ": 0.76, "effective_density_of_valence_states_at_300_K_per_cm3": 1.6e+19, "valence_top_at": "zone-boundary point k = (1, 0, −0.5)", "distance_to_the_next_valence_band_eV": 0.15}, "structure": {"cell": {"a": 9.793, "b": 4.428, "c": 8.201, "beta": 95.5}, "sites": [["Pb", "4i", 0.1689, 0, 0.2351], ["Se", "4i", 0.3863, 0, 0.5326], ["Cl", "4i", 0.1335, 0, 0.8476]], "relaxed_in": "r²SCAN+rVV10", "starting_structure": "a calculated one from the Alexandria database"}, "ground_state": {"method": "r²SCAN+rVV10", "program": "dft", "energy_above_hull_meV_per_atom": 57, "magnetic_order": "none"}, "notes_on_the_results": {"notes": ["HSE06 puts the conduction bottom near k = (1.01, 0.27, −0.45), so the electrons' masses may differ from these."]}, "run_times": {"this_property": ["r²SCAN+rVV10 single point with band energies, 2 runs (6 atoms, 64 k-points): 11 s (bands at 1 k-point) and 19 s (bands at 86 k-points) on 4 vCPUs (Intel Xeon).", "r²SCAN+rVV10 single point with band energies, 4 runs (6 atoms, 64 k-points): from 4 s to 20 s (both of those: bands at 320 k-points) on 16 vCPUs, summing to 36 s.", "BoltzTraP2, band interpolation and Boltzmann transport (6 atoms, 3 bands, 574 irreducible k-points): 6 s on 4 vCPUs (AMD EPYC).", "Together these used 12 vCPU-minutes."]}}